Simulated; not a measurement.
{"formula": "Sc4S", "space_group": "R-3m", "property": "surface energy and work function", "of": {"face": "(0 1 -1 5)", "termination": "Sc, with Sc2S at 0.26 Å beneath it as cut"}, "method": {"name": "r²SCAN on a slab", "program": "dft", "known_error": "In our r²SCAN tests on four faces of Fe and Ni, work functions were 0.25 to 1.0 eV too low, and Fe's mean surface energy matched measurement; other magnets' are untested."}, "notes": ["The slab was started in the crystal's magnetic order, and no other was tried at the face.", "The surface stress is rough: in our test on one face of a metal, it went from 0.8 to 1.9 N/m with the mesh and the thickness.", "The moments are sizes, for each element's outermost atoms, however deep those lie. Each is within a sphere whose radius is about 0.4 of its atom's shortest bond, so a change in that bond at the face changes the value by that alone.", "The cut breaks 26.2 Sc–Sc (3.28 to 3.44 Å) and 4.8 Sc–S (2.55 Å) bonds per nm², for the two new faces together.", "The slab is bare and stoichiometric. A learned potential (PET-OMat) chose its cut and starting positions, from which r²SCAN relaxed it. A reconstruction may have been missed, and no other thickness was tried.", "The remaining notes are on the crystal's structure and ground state.", "r²SCAN can give a metal moments that are too large, or that the real one lacks, and can choose the wrong order."], "structure": {"cell": {"a": 3.438, "c": 33.465}, "sites": [["Sc", "6c", 0, 0, 0.2056], ["Sc", "6c", 0, 0, 0.381], ["S", "3a", 0, 0, 0]], "relaxed_in": "r²SCAN", "starting_structure": "a calculated one from the Alexandria database", "slab": {"atoms": 40, "thickness_A": 10.9, "surface_cell": {"a": 3.44, "b": 24.42, "gamma": 90.0}}}, "values": {"surface_energy_J_per_m2": 0.95, "work_function_eV": 3.63, "tensile_surface_stress_averaged_over_directions_N_per_m": 0.7, "outer_atoms_move_out_from_slab_middle_A": {"Sc": -0.06}, "moment_within_spheres_of_topmost_atoms_μB": {"Sc": 0.4}, "their_moment_within_spheres_in_the_crystal_μB": {"Sc": 0.13}}, "ground_state": {"method": "r²SCAN", "program": "dft", "energy_above_hull_meV_per_atom": 63, "magnetic_order": "antiferromagnetic"}, "run_times": {"this_property": ["The learned potential PET-OMat, first guess at the structure, which DFT may not use (10 atoms): 13 s on 4 vCPUs (AMD EPYC).", "The learned potential PET-OMat, screening and relaxations of candidate slabs, 3 runs (at most 96 atoms): from 25 s (1 face) to 2.0 min (13 faces) on 16 vCPUs, summing to 4.2 min.", "r²SCAN relaxation in a fixed cell, 4 runs (spin-polarised, cell with vacuum): from 11 s (10 atoms, 121 k-points, 4 steps) to 9.0 min (40 atoms, 22 k-points, 8 steps) on 16 vCPUs, summing to 14 min.", "r²SCAN single point, 6 runs (spin-polarised): from 19 s (10 atoms, 256 k-points, cell with vacuum) to 7.5 min (40 atoms, 48 k-points, cell with vacuum) on 16 vCPUs (AMD EPYC), summing to 14 min.", "Together these used 8.4 vCPU-hours.", "These runs were for 3 cuts of its faces together."]}}